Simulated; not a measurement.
{"fragment": "Al(CH3CH(CH2)CH3)(CH3)", "formula": "AlC5H12", "abbreviations": {"CH3CH(CH2)CH3": "isobutyl, C4H9"}, "face": "Al₃Ti(110)", "about": "Part of a network of reactions for the thermal atomic layer deposition of Al3Ti on itself. The slab was cut from the crystal at rev-vdW-DF2's lattice (a = 3.833, c = 8.610 Å), and is 8.1 Å thick, with its lowest 57% of atoms held and Al outermost. In rev-vdW-DF2 it had the lowest surface energy of 23 endings of 9 low-index faces that aren't polar, each in its smallest cell, at chemical potentials midway between those of the film's equilibria with its two neighbouring solids. In rev-vdW-DF2's tests of this slab with Cl, CO and an adatom, a finer k-mesh than the energies' moved an energy of adsorption by up to 0.03 eV (1.9%), a wider cell (where the site was the same) by 0.007 eV (0.5%), and more held layers by 0.07 eV (4.5%), where the percentages are of those energies' mean size.", "method": "Plane-wave PAW DFT. rev-vdW-DF2 made the structures and vibrations, from starts that learned potentials proposed, and r²SCAN+rVV10, optB88-vdW and RPBE are single points on those structures. optB88-vdW is close kin to rev-vdW-DF2, so their agreement shows little, and RPBE has no dispersion, so it binds large fragments too weakly. A star marks what is adsorbed. Each fragment is alone in its cell on a clean face, where a film that grows is crowded and rough. Energies are electronic, with no zero-point energy unless they say so. The slab is Al66Ti18, with its lowest 48 atoms held, in a cell of 1.40 nm² by 27.5 Å, with a dipole correction. Its k-mesh is 2×2 shifted for structures and 3×3 shifted for energies, which are extrapolated from a Gaussian smearing of 0.2 eV. Each energy had a search for lower electronic states. rev-vdW-DF2's also tested for a magnet, and the other methods have spin only where it found one. Free molecules and solids were relaxed in rev-vdW-DF2 too, in cells and meshes of their own, and each method has one cutoff for them and the slab. Atoms count as bonded within 1.22 times the sum of their covalent radii plus 0.1 Å, and hollows of different stacking aren't told apart. Wavenumbers are with the slab held still, so by the reduced mass the stretch of a bond to one of its atoms is too low, by up to about half where that atom is much the lighter.", "search": "The learned potential PET-MAD relaxed 112 starts, which were made by docking it at random sites. It then tried 96 changes to the lowest. Another learned potential relaxed 144 more starts. DFT relaxed 5 of the proposed structures.", "known_errors": ["Against 9 binding energies of H, O and small molecules on Ru, Rh and Ir, derived from measurements, the mean absolute error was 0.33 eV (29% of the mean size) in rev-vdW-DF2, 0.49 (43%) in r²SCAN+rVV10, 0.33 (29%) in optB88-vdW and 0.29 (25%) in RPBE. In rev-vdW-DF2, all of them were too strong. RPBE's error is mostly that of NH₃ and two alkanes, which it binds too weakly or not at all. In rev-vdW-DF2, 7 differences between them of over 0.2 eV (0.61 on average) were 25% off, and 100% had the right sign. So rev-vdW-DF2 missed our pass mark (0.2 eV and 25%, with differences under 50% off and 85% right in sign). Trends between faces are barely tested. No measured case had a halogen, a precursor or a large ligand, or was on Mo or a compound.", "In all 26 whole reactions that were checked against tabulated enthalpies (of metal halides, carbonyls and RuO₄), all four methods put the way from the gaseous precursor to the film too far uphill, by a mean 1.6 to 1.9 eV a molecule (47% to 57% of the mean size). Their spread doesn't show this error, and how it's shared among the steps is unknown.", "A random 75 early fragments were searched again, about three times as hard and from another seed. In rev-vdW-DF2 that found a state over 0.1 eV lower (3% of a mean formation energy) in 6 of them, by at most 0.8 eV. The larger ones among them had had about 50 to 65 starts on PET-MAD, where later ones have 112."], "first_starts_that_became_something_else_on_PET-MAD": {"Al(CH3)* + CH3CH(CH2)CH3*": 3, "Al(CH3CH(CH2)CH3)* + CH3*": 3}, "formation_energy_eV": {"reaction": "Al(solid) + 5 CH4(g) → Al(CH3CH(CH2)CH3)(CH3)* + 4 H2(g)", "rev-vdW-DF2": 2.27, "r²SCAN+rVV10": 2.58, "optB88-vdW": 2.1, "RPBE": 3.61, "range": "1.51 eV, 57% of their mean size (0.48 eV without RPBE)", "signs": "agree"}, "in_rev-vdW-DF2": {"bonded": "Al to 4 Al and 1 Ti", "bonds_to_the_slab_Å": {"Al1–Ti(s)": [2.88], "Al1–Al(s)": [3.02, 3.02, 3.03, 3.03]}, "own_bonds_Å": {"Al1–C2": 2.01, "C2–C5": 1.54, "C5–C7": 1.53, "C5–C11": 1.53, "Al1–C15": 2.0}, "bader_charge_e": -0.09, "bader_charges_e": {"Al1": 1.4, "C2": -0.66, "C5": 0.09, "C7": 0.01, "C11": 0.03, "C15": -0.71}, "work_function_eV": {"clean": 4.3, "with_it": 4.32}, "d_band_centre_of_the_bonded_atoms_when_clean_eV": 1.23, "largest_move_of_a_slab_atom_Å": 0.04, "wavenumbers_cm-1": "44 52 59 68 79 99 125 142 170 193 228 244 272 322 378 406 548 563 594 630 681 801 896 921 937 986 1036 1139 1144 1161 1182 1293 1306 1343 1362 1377 1390 1395 1425 1437 1447 1450 2865 2891 2901 2906 2910 2923 2953 2969 2982 2988 2992 3000", "poses_and_their_eV_above_it_on_the_structures_mesh": [["Al to 4 Al and 1 Ti", 0.0], ["Al to 3 Al and 1 Ti", 0.01], ["Al to 4 Al and 1 Ti", 0.03]], "structure_Å": "Al1 0.00 0.00 1.60; C2 1.65 0.07 2.76; H3 2.57 -0.13 2.19; H4 1.74 1.13 3.09; C5 1.61 -0.82 4.01; H6 0.72 -0.55 4.61; C7 1.49 -2.30 3.64; H8 0.58 -2.51 3.06; H9 1.46 -2.95 4.54; H10 2.35 -2.62 3.03; C11 2.84 -0.60 4.89; H12 2.92 0.46 5.20; H13 2.82 -1.21 5.80; H14 3.76 -0.85 4.34; C15 -1.61 0.00 2.79; H16 -1.60 -0.90 3.43; H17 -1.56 0.87 3.46; H18 -2.59 0.03 2.27; Ti(s) 0.01 0.00 -1.28; Al(s) 1.39 2.15 -0.02; Al(s) -1.37 -2.15 -0.01; Al(s) -1.36 2.15 -0.02; Al(s) 1.39 -2.15 -0.03"}, "doubts": ["Some of these results are doubtful; see the notes after them."], "notes_on_the_results": {"doubts": ["In DFT 2 of its 5 starts didn't stay whole, and the lowest of those became Al(CH3CH(CH2)CH3)* + CH3*, so this minimum may be a high and short-lived one, whose energy is no guide to how strongly the face binds it."]}, "run_times": ["a search for a fragment's poses with the learned potential PET-MAD (102 atoms): 635 s on 16 vCPUs (AMD EPYC).", "relaxations with a learned potential, and not DFT (102 atoms): 35 s on one shared H100.", "rev-vdW-DF2 relaxation of a slab, 6 runs (84 to 102 atoms): 22 to 484 s each on 16 vCPUs (AMD EPYC, Intel Xeon).", "rev-vdW-DF2 single point on a slab, with a search for lower electronic states, 4 runs (84 to 102 atoms): 15 to 346 s each on 16 vCPUs (AMD EPYC, Intel Xeon).", "r²SCAN+rVV10 single point on a slab, with a search for lower electronic states, 2 runs (84 to 102 atoms): 85 to 125 s each on 16 vCPUs (AMD EPYC).", "optB88-vdW single point on a slab, with a search for lower electronic states, 2 runs (84 to 102 atoms): 29 to 65 s each on 16 vCPUs (AMD EPYC, Intel Xeon).", "RPBE single point on a slab, with a search for lower electronic states, 2 runs (84 to 102 atoms): 21 to 53 s each on 16 vCPUs (AMD EPYC).", "rev-vdW-DF2 force constants of an adsorbate by finite differences in the DFT code, 3 runs (102 atoms): 540 to 1,209 s each on 16 vCPUs (AMD EPYC, Intel Xeon)."]}